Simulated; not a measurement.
{"formula": "BSb", "space_group": "F-43m", "property": "relaxed structure and ground state", "method": {"name": "LAK", "program": "VASP 6.6.1", "in_general": "The crystal is relaxed with density functional theory in VASP, a plane-wave PAW code, using LAK, a meta-GGA functional, with spin. DFT starts from a learned potential's guess (PET-MAD or PET-OMat) where that lies near the starting structure, and from the starting structure too where the guess goes far. A few collinear magnetic orders are tried wherever a moment survives, and the relaxation keeps the starting symmetry unless such an order lowers it. All this is at 0 K, for perfectly ordered crystals, without zero-point energy, spin–orbit coupling, a Hubbard U or long-range dispersion forces. VASP gives the energies, forces and stresses, and our own optimiser moves the atoms and the cell, with the stress corrected for the finite cutoff."}, "structure": {"cell": {"a": 5.326}, "sites": [["B", "4a", 0, 0, 0], ["Sb", "4c", 0.25, 0.25, 0.25]], "relaxed_in": "LAK", "starting_structure": "a calculated one from the Materials Project", "before_relaxation": {"space_group": "F-43m", "cell": {"a": 5.282}, "sites": [["B", "4a", 0, 0, 0], ["Sb", "4c", 0.25, 0.25, 0.25]]}}, "values": {"volume_Å3_per_atom": 18.89, "density_g_per_cm3": 5.83, "formation_energy_eV_per_atom": 0.34, "band_gap_eV": 1.17, "least_direct_gap_eV": 2.73, "magnetic_order": "none"}, "notes_on_the_results": {"notes": ["Relaxed BSb: space group F-43m, 2 atoms in the primitive cell, 18.89 Å³ per atom, 5.83 g/cm³", "Neighbours: B has 4 Sb at 2.31 Å. Sb has 4 B at 2.31 Å [SbB₄ tetrahedron]. The shortest Sb–Sb distance is 3.77 Å.", "Formation energy: 0.340 eV per atom, from α-rhombohedral B (space group R-3m) and rhombohedral Sb (space group R-3m).", "Magnetism: no moments survive from a start with parallel spins.", "Band gap (LAK): 1.17 eV, indirect, from Γ to a point near k = (0.91, 0, 0). The least direct gap is 2.73 eV, at Γ. Here k is in the reciprocal axes of the conventional cell."]}, "run_times": {"this_calculation": ["The learned potential PET-MAD, first guess at the structure, which DFT may not use (2 atoms): 13 s on 4 vCPUs (AMD EPYC).", "VASP, LAK single point, 2 runs (2 atoms): 27 s (5×5×5 k-mesh, spin-polarised, light settings) and 29 s (8×8×8 k-mesh) on 4 vCPUs (AMD EPYC).", "The learned potential PET-OMat, finite-difference Hessian to precondition DFT's relaxation (2 atoms): 10 s on 4 vCPUs (AMD EPYC).", "VASP, LAK relaxation (2 atoms, 5×5×5 k-mesh, 3 steps): 59 s on 4 vCPUs (AMD EPYC).", "VASP, LAK single point with band energies (2 atoms, 6×6×6 k-mesh, bands at 80 k-points): 65 s on 4 vCPUs (AMD EPYC).", "Together these used 14 vCPU-minutes."]}}